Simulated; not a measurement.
{"formula": "Ti2Rh5Ir", "space_group": "Amm2", "property": "Bader charges", "method": {"name": "r²SCAN, with Bader's analysis of the density", "program": "our DFT code", "known_error": "In our tests on over 100 crystals, our DFT code's and VASP's mean charges of an element differed by 0.01 e in the median, and by about 0.3 e at most, in perchlorates, where our DFT code's match a calculation with all the electrons."}, "notes": ["A Bader charge is not an oxidation state: in a salt it's usually smaller, and in an alloy it also counts how the atoms share the space.", "Our own script averages the atoms' charges, and gives any maximum of the density on a bond between two like atoms of a non-metal or metalloid to those atoms.", "Electrons between the atoms, as in an electride, count as an atom's unless the density has a maximum there.", "The values leave out spin–orbit coupling.", "The remaining notes are on the crystal's structure and ground state.", "The crystal lies 27 meV per atom above another structure of this formula, one from Alexandria in space group Pbam."], "values": {"mean_charges_e": {"Ti": 1.57, "Rh": -0.47, "Ir": -0.77}, "mean_basin_volumes_Å3": {"Ti": 8.8, "Rh": 15.5, "Ir": 17.5}}, "structure": {"cell": {"a": 4.346, "b": 5.455, "c": 9.48}, "sites": [["Ti", "2a", 0, 0, 0], ["Ti", "2b", 0.5, 0, 0.3348], ["Rh", "2a", 0, 0, 0.501], ["Rh", "4d", 0, 0.2494, 0.75], ["Rh", "4e", 0.5, 0.2486, 0.584], ["Ir", "2b", 0.5, 0, 0.8332]], "relaxed_in": "r²SCAN", "starting_structure": "a calculated one from the Open Quantum Materials Database"}, "ground_state": {"method": "r²SCAN", "program": "our DFT code", "energy_above_hull_meV_per_atom": 27, "magnetic_order": "none"}, "run_times": {"this_property": ["Our DFT code, r²SCAN single point with Bader charges (8 atoms, 864 k-points): 92 s on 4 vCPUs (Intel Xeon)."]}}